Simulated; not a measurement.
{"formula": "La3MgCo8", "space_group": "P3m1", "property": "relaxed structure and formation energy", "method": {"name": "r²SCAN", "program": "dft", "known_error": "On magnetic metals in our tests, it missed measured formation enthalpies by 0.08 eV per atom and volumes by 2% on average. Its competing phases and elements may have used any of our builds. Put on one zero, their energies agreed within 0.13 meV per atom in nine of ten, but about one magnetic run in fifty ended in another state."}, "notes": ["A learned potential took the relaxation's first steps, and DFT finished it. No distortion of lower symmetry was looked for, except any that an order of spins or orbitals brings, so the crystal may be unstable against one.", "The hull is built from a list of measured and predicted phases of these elements, in the same method. Most of those were relaxed by a learned potential and then loosely by DFT, which in a few left the potential's cell as it was.", "In our tests the cohesive energies of 22 transition metals missed by 0.4 eV per atom on average, and a compound carries its elements' errors in proportion.", "The states at the Fermi level are averaged over about 0.1 eV.", "A label such as La1 counts that element's sites, in the structure's order.", "The formation energy is relative to double hcp La, hcp Mg and ferromagnetic fcc Co (lower in r²SCAN than its usual form).", "Our list of phases has no other structure of this formula, so none was compared.", "r²SCAN puts the magnetic metals Cr, Fe and Co too low in energy beside many of their compounds, so one that has been made can seem unstable, most of all where that element is among its competing phases. In our tests, the formation energies of CoSb, Co₂P, Zr₂Co, HfCo₂, FeGe, FeSi and Cr₃Si lay about 0.1 to 0.2 eV per atom above measured ones, but those of Pt's alloys with Cr or Fe (CrPt₃, FePt, FePt₃ and Fe₃Pt) lay about as far below.", "r²SCAN can give a metal moments that are too large, or that the real one lacks, and can choose the wrong order."], "caution": "Some of these results are doubtful; see the notes after them.", "structure": {"cell": {"a": 5.003, "c": 9.046}, "sites": [["La", "1a", 0, 0, 0], ["La", "1a", 0, 0, 0.3707], ["La", "1b", "1/3", "2/3", 0.5191], ["Mg", "1b", "1/3", "2/3", 0.8664], ["Co", "1c", "2/3", "1/3", 0.4425], ["Co", "1c", "2/3", "1/3", 0.9354], ["Co", "3d", 0.5021, 0.4979, 0.1822], ["Co", "3d", 0.831, 0.169, 0.7024]], "relaxed_in": "r²SCAN", "before_relaxation": {"source": "a calculated one from the Alexandria database", "space_group": "P3m1", "cell": {"a": 5.054, "c": 8.65}, "sites": [["La", "1a", 0, 0, 0], ["La", "1a", 0, 0, 0.3712], ["La", "1b", "1/3", "2/3", 0.5153], ["Mg", "1b", "1/3", "2/3", 0.8751], ["Co", "1c", "2/3", "1/3", 0.434], ["Co", "1c", "2/3", "1/3", 0.9384], ["Co", "3d", 0.5, 0.5, 0.1804], ["Co", "3d", 0.8302, 0.1698, 0.7]]}}, "values": {"formation_energy_eV_per_atom": 0.081, "energy_above_hull_meV_per_atom": 131, "cohesive_energy_eV_per_atom": 4.19, "band_gap_eV": 0.0, "states_at_fermi_level_per_eV_per_atom": 0.64, "unenhanced_sommerfeld_coefficient_mJ_per_K2_per_mol_of_atoms": 1.51, "density_g_per_cm3": 7.73, "volume_Å3_per_atom": 16.34, "magnetic_order": "antiferromagnetic", "kind_of_order_is_decided_in_this_method": false, "net_moment_μB_per_formula_unit": 0.0, "dimensions_of_bonding": 3, "is_polar": true, "nearest_neighbours_Å": {"Co–Co": 2.47, "Mg–Co": 2.91, "La–Co": 2.95}, "neighbours": {"La1": "12 Co (3 at 2.95, 6 at 3.00 and 3 at 3.06 Å), 3 Mg at 3.13 Å and 1 La at 3.35 Å", "La2": "12 Co (3 at 2.96, 6 at 3.03 and 3 at 3.34 Å) and 4 La (3 at 3.18 and 1 at 3.35 Å)", "La3": "12 Co (3 at 2.97, 6 at 3.00 and 3 at 3.38 Å), 1 Mg at 3.14 Å and 3 La at 3.18 Å", "Mg": "12 Co (6 at 2.91, 3 at 2.95 and 3 at 3.21 Å) and 4 La (3 at 3.13 and 1 at 3.14 Å)", "Co1": "6 Co at 2.75 Å and 6 La (3 at 2.96 and 3 at 2.97 Å) [icosahedron]", "Co2": "6 Co (3 at 2.54 and 3 at 2.65 Å), 3 La at 2.95 Å and 3 Mg at 2.95 Å [icosahedron]", "Co3": "6 Co at 2.47 to 2.75 Å, 5 La (2 at 3.00, 2 at 3.03 and 1 at 3.38 Å) and 1 Mg at 3.21 Å [icosahedron]", "Co4": "6 Co (2 at 2.47, 3 at 2.54 and 1 at 2.75 Å), 2 Mg at 2.91 Å and 4 La (2 at 3.00, 1 at 3.06 and 1 at 3.34 Å) [icosahedron]"}, "lowest_mixture_of_other_formulas": [{"formula": "LaCo3", "space_group": "R-3m", "share_of_atoms": 0.889, "formation_energy_eV_per_atom": -0.036, "structure_is_from": "Alexandria"}, {"formula": "LaMg3", "space_group": "Fm-3m", "share_of_atoms": 0.111, "formation_energy_eV_per_atom": -0.152, "structure_is_from": "the Materials Project"}], "energy_above_that_mixture_meV_per_atom": 131}, "notes_on_the_results": {"notes": ["The magnetic order is undecided, since the lowest states are too close to rank with confidence."]}, "run_times": {"relaxation_and_ground_state": ["The learned potential PET-OMat, first guess at the structure, which DFT may not use (12 atoms): 8 s on 4 vCPUs (AMD EPYC).", "r²SCAN single point, 10 runs (12 atoms): from 33 s (75 k-points, spin-polarised) to 79 s (196 k-points, spin-polarised, light settings) on 4 vCPUs (Intel Xeon), summing to 8.9 min.", "r²SCAN single point, 11 runs (spin-polarised): from 18 s (24 atoms, 98 k-points, light settings) to 60 s (24 atoms, 288 k-points) on 16 vCPUs, summing to 5.3 min.", "r²SCAN relaxation, 4 runs (spin-polarised): from 49 s (12 atoms, 243 k-points, 7 steps) to 6.1 min (12 atoms, 243 k-points, 10 steps) on 16 vCPUs (Intel Xeon), summing to 9.8 min.", "r²SCAN single point with band energies (24 atoms, 288 k-points, bands at 95 k-points, spin-polarised): 2.1 min on 16 vCPUs (Intel Xeon).", "Together these used 5.2 vCPU-hours."]}}